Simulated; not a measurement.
{"formula": "Ca4Al2Si2O11", "space_group": "C2", "property": "surface energy and band edges", "of": {"face": "(2 0 -1)", "terminations": ["half a plane of Ca, with O at 0.18 Å beneath it as cut", "half a plane of Ca, with O at 0.18 Å beneath it as cut"]}, "method": {"name": "r²SCAN on a slab, with HSE06 for the band edges that are marked so", "program": "dft", "known_error": "In our tests on ten faces, ionisation energies were on average 0.4 eV off in HSE06 and 0.8 in r²SCAN, and up to 1.1 and 1.7 too low (MgO), and seven faces' affinities 0.3 and 0.4 eV off on average, and up to 0.9 and 1.2; the surface energy is untested."}, "notes": ["The band edges are the crystal's own, and leave out the face's states in the gap, which either side may hold.", "The cut leaves half of one plane on each side, and a face that ends in a whole plane can have very different values.", "The slab's two sides end in the same planes, but their atoms may lie differently, so its energy and stress are their means, and any pair of numbers has one for each.", "The slab is bare and stoichiometric. A learned potential (PET-OMat) chose its cut and starting positions, from which r²SCAN relaxed it, with its middle held. A reconstruction may have been missed.", "The remaining notes are on the crystal's structure and ground state.", "The gap in r²SCAN is typically 20 to 30% too narrow, by our tests."], "caution": "Some of these results are doubtful; see the notes after them.", "structure": {"cell": {"a": 9.146, "b": 5.206, "c": 9.125, "beta": 109.52}, "sites": [["Ca", "2a", 0, 0, 0], ["Ca", "2b", 0, 0.5685, 0.5], ["Ca", "4c", 0.2382, 0.5061, 0.2215], ["Al", "4c", 0.1277, 0.507, 0.8793], ["Si", "4c", 0.1095, 0.0157, 0.3389], ["O", "2a", 0, 0.5334, 0], ["O", "4c", 0.0163, 0.7931, 0.7535], ["O", "4c", 0.0203, 0.2893, 0.2812], ["O", "4c", 0.1662, 0.9541, 0.5193], ["O", "4c", 0.2249, 0.2251, 0.9906], ["O", "4c", 0.2483, 0.9957, 0.2622]], "relaxed_in": "r²SCAN", "starting_structure": "a calculated one from the Materials Cloud three-dimensional crystals database, as copied in the data set Massive Atomic Diversity", "slab": {"atoms": 190, "thickness_A": 22.5, "surface_cell": {"a": 9.11, "b": 10.41, "gamma": 106.6}}}, "values": {"mean_surface_energy_J_per_m2": 0.95, "ionisation_energy_eV": [5.62, 5.62], "electron_affinity_eV": [0.04, 0.04], "ionisation_energy_hse06_eV": [6.36, 6.36], "electron_affinity_hse06_eV": [-0.21, -0.21], "filled_surface_states_above_valence_top_eV": 0.16, "empty_surface_states_below_conduction_bottom_eV": 1.23, "mean_tensile_surface_stress_averaged_over_directions_N_per_m": 0.9, "outer_atoms_move_out_from_slab_middle_A": [{"Ca": -0.64}, {"Ca": -0.63}]}, "ground_state": {"method": "r²SCAN", "program": "dft", "energy_above_hull_meV_per_atom": 34, "magnetic_order": "none"}, "notes_on_the_results": {"notes": ["Relaxing moves Ca atoms by up to 2.3 Å, so the values are of a face that has rearranged, and may no longer end as it was cut.", "The lowest of the face's empty states lies only 1.28 eV under the lower of the two vacuum levels. If it's on that side, it may reach well outside the face.", "The cut breaks 26.4 Ca–O (2.37 to 2.87 Å) and 8.8 Al–O (1.86 to 1.98 Å) bonds per nm², besides 2.2 Ca–O (3.17 Å) contacts, for the two new faces together."]}, "run_times": {"this_property": ["The learned potential PET-OMat, first guess at the structure, which DFT may not use (19 atoms): 9 s on 4 vCPUs (Intel Xeon).", "The learned potential PET-OMat, screening and relaxations of candidate slabs, 4 runs (at most 128 atoms): from 2.0 min (1 face) to 12 min (15 faces) on 16 vCPUs (AMD EPYC), summing to 24 min.", "r²SCAN single point, 23 runs: from 13 s (57 atoms, 6 k-points, cell with vacuum) to 4.7 min (95 atoms, 66 k-points, cell with vacuum) on 16 vCPUs, summing to 34 min.", "r²SCAN single point, 5 runs: from 16 s (19 atoms, 72 k-points) to 2.9 min (57 atoms, 12 k-points, cell with vacuum) on 4 vCPUs, summing to 4.7 min.", "r²SCAN single point, 2 runs (cell with vacuum): 40 s (114 atoms, 6 k-points) and 47 s (76 atoms, 9 k-points) on 16 vCPUs (AMD EPYC).", "r²SCAN relaxation in a fixed cell (114 atoms, 4 k-points, cell with vacuum, 12 steps): 2.0 min on 16 vCPUs (AMD EPYC).", "r²SCAN relaxation in a fixed cell, 2 runs (cell with vacuum, 6 steps): 66 s (57 atoms, 8 k-points) and 75 s (76 atoms, 4 k-points) on 4 vCPUs (AMD EPYC).", "r²SCAN relaxation in a fixed cell, 7 runs (cell with vacuum): from 27 s (57 atoms, 8 k-points, 7 steps) to 2.7 min (190 atoms, 4 k-points, 8 steps) on 16 vCPUs (AMD EPYC), summing to 7.7 min.", "r²SCAN single point with band energies, 5 runs (cell with vacuum): from 95 s (95 atoms, 12 k-points, bands at 18 k-points) to 5.5 min (190 atoms, 6 k-points, bands at 14 k-points) on 16 vCPUs (AMD EPYC), summing to 14 min.", "r²SCAN single point with band energies, 2 runs (19 atoms, bands at 1 k-point): 9 s (24 k-points) and 9 s (32 k-points) on 4 vCPUs (AMD EPYC).", "HSE06 single point with band energies (19 atoms, 24 k-points, bands at 1 k-point): 22 s on 16 vCPUs (AMD EPYC).", "HSE06 single point, 5 runs (cell with vacuum): from 64 s (57 atoms, 6 k-points) to 2.7 min (114 atoms, 4 k-points) on 16 vCPUs (AMD EPYC), summing to 7.7 min.", "Together these used 25 vCPU-hours.", "These runs were for 7 cuts of its faces together."]}}